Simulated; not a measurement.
{"series": "Guests in place of Si at the coincidence interface of C54 TiSi2(001) with two sheets of graphene", "what_changes": "the guest", "about": "These values are gathered from the members' own records, and the series may have further members that aren't given here. A pair of members is compared in the methods that have both. The methods disagree on it if two put it in opposite orders, each by more than any stated margin, and it's otherwise too close to tell if one is within that margin. Signs are counted likewise. A percentage is null where the mean size is within the margin. Agreement between methods doesn't show that they're right.", "quantities": [{"quantity": "segregation energy, in eV: the guest's lowest form at the interface less its lowest in the bulk, so negative where it's bound", "methods_and_checks": ["r²SCAN+rVV10 relaxations, from a learned potential's search, with the other methods as single points on those structures, scaled to their own lattices. They're at 0 K, with one guest in a small periodic cell. A guest is kept to its named sort of site, in the bulk too, though it may prefer another. In our tests on 6 cases at interfaces, twice the area moved the lowest segregation energy by 0.04 eV on average (8% of the mean size, and at most 0.11 eV), and the change in the work of separation by 0.07 eV on average (8% of the mean size, and at most 0.18 eV). Harder searches on other potentials found a form over 0.05 eV lower, in the bulk or at the interface, in none of 20 random cases, and on the faces in 4 of 20. None of those tests had a compound wire or SiO2. Too few measurements could be compared to pass or fail our segregation energies at interfaces. Against the only one, a loosely measured enthalpy at Al's interface with Al₂O₃, r²SCAN bound the guest too weakly, by 57% of the measured size. The clean interface already has Si on a site of the crystal's Ti (2.0 Å from the plane). Sites here are named by their atoms in the clean cell. So a guest or vacancy in such an atom's place is really on the other sublattice, and its binding includes that antisite's removal, while the other element in its place restores the crystal's order."], "members": [{"member": "B in place of Si", "r²SCAN+rVV10": -1.39, "rev-vdW-DF2": -1.21, "RPBE+D4": -1.45}, {"member": "C in place of Si", "r²SCAN+rVV10": -2.2, "rev-vdW-DF2": -2.04, "RPBE+D4": -2.32}, {"member": "Al in place of Si", "r²SCAN+rVV10": -0.58, "rev-vdW-DF2": -0.57, "RPBE+D4": -0.8}, {"member": "P in place of Si", "r²SCAN+rVV10": -0.68, "rev-vdW-DF2": -0.56, "RPBE+D4": -0.44}, {"member": "S in place of Si", "r²SCAN+rVV10": -1.66, "rev-vdW-DF2": -1.42, "RPBE+D4": -1.38}, {"member": "Cl in place of Si", "r²SCAN+rVV10": -2.64, "rev-vdW-DF2": -2.34, "RPBE+D4": -2.57}, {"member": "Ti in place of Si", "r²SCAN+rVV10": -1.84, "rev-vdW-DF2": -1.64, "RPBE+D4": -2.23}, {"member": "Mn in place of Si", "r²SCAN+rVV10": -1.83, "rev-vdW-DF2": -1.75, "RPBE+D4": -2.18}, {"member": "Co in place of Si", "r²SCAN+rVV10": -2.17, "rev-vdW-DF2": -2.14, "RPBE+D4": -2.47}, {"member": "Ni in place of Si", "r²SCAN+rVV10": -2.14, "rev-vdW-DF2": -1.85, "RPBE+D4": -2.23}, {"member": "As in place of Si", "r²SCAN+rVV10": -0.9, "rev-vdW-DF2": -0.8, "RPBE+D4": -0.81}, {"member": "Ru in place of Si", "r²SCAN+rVV10": -2.6, "rev-vdW-DF2": -2.31, "RPBE+D4": -2.74}, {"member": "Sb in place of Si", "r²SCAN+rVV10": -1.44, "rev-vdW-DF2": -1.34, "RPBE+D4": -1.57}, {"member": "W in place of Si", "r²SCAN+rVV10": -1.75, "rev-vdW-DF2": -1.55, "RPBE+D4": -1.9}], "agreement": {"margin": 0.05, "all methods": {"on_each_member's_sign": {"agree": 14, "disagree": 0}, "on_each_pair's_order": {"agree": 80, "disagree": 3, "too_close_to_tell": 8}}, "rev-vdW-DF2 against r²SCAN+rVV10": {"on_each_member's_sign": {"agree": 14, "disagree": 0}, "on_each_pair's_order": {"agree": 85, "disagree": 0, "too_close_to_tell": 6}, "mean_difference": 0.164, "mean_absolute_difference_as_percent_of_the_mean_size": 9.7, "mean_absolute_difference_in_changes_between_members_as_percent_of_their_mean_size": 14.8}, "RPBE+D4 against r²SCAN+rVV10": {"on_each_member's_sign": {"agree": 14, "disagree": 0}, "on_each_pair's_order": {"agree": 80, "disagree": 3, "too_close_to_tell": 8}, "mean_difference": -0.0907, "mean_absolute_difference_as_percent_of_the_mean_size": 11.0, "mean_absolute_difference_in_changes_between_members_as_percent_of_their_mean_size": 30.9}}}, {"quantity": "change in the ideal work of separation, in eV for each guest, when the interface is parted into two free faces, with the guest on the face of the wire", "methods_and_checks": ["r²SCAN+rVV10 relaxations, from a learned potential's search, with the other methods as single points on those structures, scaled to their own lattices. They're at 0 K, with one guest in a small periodic cell. A guest is kept to its named sort of site, in the bulk too, though it may prefer another. In our tests on 6 cases at interfaces, twice the area moved the lowest segregation energy by 0.04 eV on average (8% of the mean size, and at most 0.11 eV), and the change in the work of separation by 0.07 eV on average (8% of the mean size, and at most 0.18 eV). Harder searches on other potentials found a form over 0.05 eV lower, in the bulk or at the interface, in none of 20 random cases, and on the faces in 4 of 20. None of those tests had a compound wire or SiO2. This sort missed its lab check, of the sign of a guest's effect on adhesion. With the guest in the lowest form that counted on either face, r²SCAN (in some cases r²SCAN+rVV10) had the right sign in 12 of 13 cases where it lowers a measured adhesion, and in 6 of 11 where it raises one (3 of 11 before we found values on oxides' faces unsound, and stopped counting them). With the guest kept on the wire's face those were 9 of 13 and 9 of 11. Most of the measurements are loose, and a bare face can be far more reactive than a real one. The clean interface already has Si on a site of the crystal's Ti (2.0 Å from the plane). Sites here are named by their atoms in the clean cell. So a guest or vacancy in such an atom's place is really on the other sublattice, and its binding includes that antisite's removal, while the other element in its place restores the crystal's order."], "members": [{"member": "C in place of Si", "note": "So its faces are metastable, and the value of a guest that disturbs them is unsure by up to about 0.4 eV.", "r²SCAN+rVV10": -0.61, "rev-vdW-DF2": -0.6, "RPBE+D4": -0.7}, {"member": "Al in place of Si", "note": "So its faces are metastable, and the value of a guest that disturbs them is unsure by up to about 0.4 eV.", "r²SCAN+rVV10": 0.07, "rev-vdW-DF2": 0.08, "RPBE+D4": 0.09}, {"member": "P in place of Si", "note": "So its faces are metastable, and the value of a guest that disturbs them is unsure by up to about 0.4 eV.", "r²SCAN+rVV10": 0.15, "rev-vdW-DF2": 0.11, "RPBE+D4": 0.07}, {"member": "S in place of Si", "note": "So its faces are metastable, and the value of a guest that disturbs them is unsure by up to about 0.4 eV.", "r²SCAN+rVV10": -0.15, "rev-vdW-DF2": -0.17, "RPBE+D4": -0.1}, {"member": "Cl in place of Si", "note": "So its faces are metastable, and the value of a guest that disturbs them is unsure by up to about 0.4 eV.", "r²SCAN+rVV10": -0.95, "rev-vdW-DF2": -0.91, "RPBE+D4": -0.96}, {"member": "Ti in place of Si", "note": "So its faces are metastable, and the value of a guest that disturbs them is unsure by up to about 0.4 eV.", "r²SCAN+rVV10": -0.13, "rev-vdW-DF2": 0.0, "RPBE+D4": -0.14}, {"member": "Mn in place of Si", "note": "So its faces are metastable, and the value of a guest that disturbs them is unsure by up to about 0.4 eV.", "r²SCAN+rVV10": 0.04, "rev-vdW-DF2": 0.0, "RPBE+D4": -0.16}, {"member": "Co in place of Si", "note": "So its faces are metastable, and the value of a guest that disturbs them is unsure by up to about 0.4 eV.", "r²SCAN+rVV10": -0.08, "rev-vdW-DF2": 0.03, "RPBE+D4": 0.15}, {"member": "Ni in place of Si", "note": "So its faces are metastable, and the value of a guest that disturbs them is unsure by up to about 0.4 eV.", "r²SCAN+rVV10": -0.02, "rev-vdW-DF2": 0.11, "RPBE+D4": 0.23}, {"member": "As in place of Si", "note": "So its faces are metastable, and the value of a guest that disturbs them is unsure by up to about 0.4 eV.", "r²SCAN+rVV10": 0.1, "rev-vdW-DF2": 0.07, "RPBE+D4": 0.15}, {"member": "Ru in place of Si", "note": "A form that counts on the faces moves three or more of the host's atoms by over 0.6 Å in this narrow cell, so its energy may depend on the coverage. So its faces are metastable, and the value of a guest that disturbs them is unsure by up to about 0.4 eV.", "r²SCAN+rVV10": -0.13, "rev-vdW-DF2": -0.09, "RPBE+D4": -0.23}, {"member": "Sb in place of Si", "note": "So its faces are metastable, and the value of a guest that disturbs them is unsure by up to about 0.4 eV.", "r²SCAN+rVV10": -0.15, "rev-vdW-DF2": -0.17, "RPBE+D4": 0.12}, {"member": "W in place of Si", "note": "A form that counts on the faces moves three or more of the host's atoms by over 0.6 Å in this narrow cell, so its energy may depend on the coverage. So its faces are metastable, and the value of a guest that disturbs them is unsure by up to about 0.4 eV.", "r²SCAN+rVV10": -0.23, "rev-vdW-DF2": -0.18, "RPBE+D4": -0.2}], "agreement": {"margin": 0.05, "all methods": {"on_each_member's_sign": {"agree": 8, "disagree": 2, "too_close_to_tell": 3}, "on_each_pair's_order": {"agree": 47, "disagree": 12, "too_close_to_tell": 19}}, "rev-vdW-DF2 against r²SCAN+rVV10": {"on_each_member's_sign": {"agree": 9, "disagree": 0, "too_close_to_tell": 4}, "on_each_pair's_order": {"agree": 56, "disagree": 1, "too_close_to_tell": 21}, "mean_difference": 0.0285, "mean_absolute_difference_as_percent_of_the_mean_size": 23.8, "mean_absolute_difference_in_changes_between_members_as_percent_of_their_mean_size": 22.8}, "RPBE+D4 against r²SCAN+rVV10": {"on_each_member's_sign": {"agree": 9, "disagree": 2, "too_close_to_tell": 2}, "on_each_pair's_order": {"agree": 49, "disagree": 9, "too_close_to_tell": 20}, "mean_difference": 0.0315, "mean_absolute_difference_as_percent_of_the_mean_size": 49.5, "mean_absolute_difference_in_changes_between_members_as_percent_of_their_mean_size": 52.3}}}]}